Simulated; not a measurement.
{"formula": "Cu2GeS3", "space_group": "Imm2", "property": "point defect", "of": {"defect": "S on Ge's site"}, "method": {"name": "HSE06 supercell at one k-point, with the atoms held where r²SCAN left them after a search in PBEsol, and corrected for its size", "program": "VASP 6.6.1, with our DFT code for the band gap and the permittivities, our DFT code for the step to the valence-band top, and pydefect 0.10.1 for the correction", "known_error": "This sort of defect wasn't checked systematically, but donors' levels deeper than 0.1 eV were 0.3 eV from measured ones on average, and anion vacancies' 0.5 eV; those tests had no host whose gap r²SCAN closes. Any check of this hybrid's levels against measurement, here or in the notes, used r²SCAN's step from the supercell's highest filled level to the valence-band top. None was repeated with the hybrid's own step, which is used here. That step is calculated in our DFT code, and is taken to be the same in VASP."}, "notes": ["Charges from +2 to −2 were calculated, in a supercell of 54 atoms whose images lie 11.1 Å apart. There, at one mean-value k-point, away from Γ, VASP relaxed 18 defect structures with PBEsol, and then, with r²SCAN, the best at each charge that the defect held. A relaxation stops, often at its first step in the second functional, once it is predicted to gain under 4 meV more in the first or 8 meV in the second, and that gain is counted. One that runs out of steps may have up to 50 meV left. The size correction (after Kumagai and Oba) uses a static permittivity of 9.1 to 12.6 by axis, from our DFT code's perturbation theory with r²SCAN. That functional gives this crystal next to no gap, so the permittivity is a rough one, from a coarse k-mesh that avoids the points of high symmetry, and with the response to a field in HSE06.", "Only the nearest neighbours are listed, so longer bonds may be left out.", "The remaining notes are on the crystal's structure and ground state.", "r²SCAN puts Cu's and Ag's filled d levels too high, so such a compound's gap is typically 0.6 to 1.1 eV too narrow, and can close."], "caution": "Some of these results are doubtful; see the notes after them.", "values": {"host_band_gap_eV": 0.65, "stable_charges": [0, -1], "transition_levels": [{"charges": "0/-1", "above_valence_band_eV": 0.44, "below_conduction_band_eV": 0.21}]}, "structure": {"cell": {"a": 3.748, "b": 11.105, "c": 5.277}, "sites": [["Cu", "4d", 0, 0.3334, 0], ["Ge", "2a", 0, 0, 0.0304], ["S", "2b", 0, 0.5, 0.2591], ["S", "4d", 0, 0.1678, 0.2562]], "relaxed_in": "r²SCAN", "starting_structure": "a calculated one from the Materials Project"}, "ground_state": {"method": "r²SCAN", "program": "our DFT code", "energy_above_hull_meV_per_atom": 11, "magnetic_order": "none"}, "notes_on_the_results": {"notes": ["VASP then ran HSE06 on three of the defect's structures and on the perfect cell, with the atoms held. Those are the states that were stable in r²SCAN or might become so, and the hybrid hasn't tested any other charge. The valence-band top is the perfect cell's highest level, moved by HSE06's own step from its k-point to the true top, and the gap of 0.6 eV is HSE06's by our DFT code. The step from the perfect cell's highest filled level to the valence-band top is 0.29 eV, by two HSE06 runs in our DFT code on r²SCAN's structures: the perfect supercell at its one k-point, and the crystal's own cell on a k-mesh. Having only one k-point shifts that level, usually downwards through the exact exchange, and counting the step from it cancels that error.", "As the Fermi level rises through the gap, the defect's charge goes from 0 to −1. (0/−1) lies 0.44 eV above the valence-band top and 0.21 eV below the conduction-band bottom. No positive state was found to be stable in the gap.", "At a charge of 0, it has 2 S at 2.04 to 2.09 Å, where Ge had 4 S at 2.21 to 2.36 Å (of which 2 S are now 2.83 to 2.91 Å away). At a charge of −1, with one unpaired electron and 36% of the atoms' spin on two S, it has 2 S at 2.08 to 2.12 Å, where Ge had 4 S at 2.21 to 2.36 Å (of which 2 S are now 2.83 to 3.07 Å away), and lies 0.6 Å off the site.", "Another form of this crystal is 2 meV per atom lower, so this one may be unstable to a distortion that this supercell can't hold."]}, "run_times": {"this_property": ["Our DFT code, r²SCAN single point (6 atoms, 72 k-points): 6 s on 4 vCPUs (AMD EPYC).", "Our DFT code, HSE06 single point with band energies, 2 runs (6 atoms, 135 k-points): 45 s (bands at 2 k-points) and 61 s (bands at 4 k-points) on 16 vCPUs (AMD EPYC).", "Our DFT code, HSE06 single point (6 atoms, 135 k-points): 24 s on 16 vCPUs (AMD EPYC).", "Our DFT code, r²SCAN single point with band energies (6 atoms, 243 k-points, bands at 4 k-points): 8 s on 4 vCPUs (AMD EPYC).", "Our DFT code, r²SCAN DFPT permittivity and Born charges with their ground state, stopped by an error (6 atoms, 72 k-points): 67 s on 16 vCPUs (AMD EPYC).", "Our DFT code, HSE06 DFPT permittivity and Born charges with their ground state (6 atoms, 72 k-points): 11 min on 16 vCPUs (AMD EPYC).", "Our DFT code, r²SCAN DFPT Γ-point phonons with their ground state (6 atoms, 72 k-points): 5.8 min on 4 vCPUs (AMD EPYC).", "pydefect, finite-size charge corrections, 17 runs: 2 s each on 4 vCPUs, summing to 34 s.", "Our DFT code, HSE06 single point of the perfect supercell for the step to the valence-band top (54 atoms, 1 k-point): 43 s on 16 vCPUs (Intel Xeon).", "Our DFT code, HSE06 single point with band edges for the step to the valence-band top (6 atoms, 210 k-points): 48 s on 16 vCPUs (Intel Xeon).", "Its runs, timed or not, include those on the perfect crystal, and the semilocal search for the defect's structures."]}}